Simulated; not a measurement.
{"formula": "Ba2CuAu", "space_group": "Pmc2_1", "property": "plasma frequency and Fermi velocity", "method": {"name": "r²SCAN", "program": "The DFT code and BoltzTraP2 26.3.1", "known_error": "In our tests on 28 metals, its plasma frequencies missed the measured ones by 13% in the median and were mostly too high, most of all in the magnets Fe and FeSn, at 1.7 and 2.6 times the measured."}, "notes": ["BoltzTraP2 interpolated the bands from 2352 irreducible k-points. The sums over the Fermi surface are at 300 K, without spin–orbit coupling. The plasma frequency is Drude's, unscreened. All electrons are taken to have one mean free path λ, which isn't calculated. Correlations that make electrons heavier are left out."], "structure": {"cell": {"a": 4.703, "b": 6.47, "c": 8.639}, "sites": [["Ba", "2a", 0, 0.1232, 0], ["Ba", "2b", 0.5, 0.3753, 0.3609], ["Cu", "2a", 0, 0.3445, 0.6512], ["Au", "2b", 0.5, 0.1472, 0.7117]], "relaxed_in": "r²SCAN", "starting_structure": "a calculated one from the Open Quantum Materials Database"}, "values": {"plasma_frequency_eV": 2.4, "rms_fermi_velocity_1e5_m_per_s": 3.39, "resistivity_times_mean_free_path_1e-16_ohm_m2": 31.4, "lowest_plasma_frequency_eV": 2.21, "highest_plasma_frequency_eV": 2.6, "resistivity_times_mean_free_path_along_best_axis_1e-16_ohm_m2": 28.0, "resistivity_times_mean_free_path_along_worst_axis_1e-16_ohm_m2": 35.3}, "ground_state": {"method": "r²SCAN", "program": "dft", "energy_above_hull_meV_per_atom": 33, "magnetic_order": "none"}, "notes_on_the_results": {"notes": ["The plasma frequency is 2.60 eV along a, 2.37 along b and 2.21 along c, with a root mean square of 2.40. On their own k-mesh, these sums have 0.63 states per eV and atom at the Fermi level.", "The resistivity times λ is 28.0 × 10⁻¹⁶ Ω m² along a, 31.9 along b and 35.3 along c, with a harmonic mean of 31.4."]}, "run_times": {"this_property": ["r²SCAN single point with band energies (8 atoms, 168 k-points, bands at 60 k-points): 35 s on 4 vCPUs (AMD EPYC).", "r²SCAN single point with band energies, 9 runs (8 atoms, 168 k-points): from 19 s (bands at 150 k-points) to 54 s (bands at 1,176 k-points) on 16 vCPUs, summing to 4.8 min.", "BoltzTraP2, band interpolation and Boltzmann transport, 5 runs (8 atoms): from 3 s (4 bands, 60 irreducible k-points) to 32 s (5 bands, 2,352 irreducible k-points) on 4 vCPUs (AMD EPYC), summing to 47 s.", "Together these used 82 vCPU-minutes."]}}